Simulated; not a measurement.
{"formula": "FrTe2O6", "space_group": "R-3m", "property": "refractive index and optical absorption", "method": {"name": "r²SCAN by independent particles, moved to HSE06's gap, without excitons, local fields, phonons or spin–orbit coupling", "program": "dft", "known_error": "In our tests on 54 crystals with direct gaps over 1.2 eV, it missed the refractive index measured below the gap by 3% on average, while Abbe numbers were about a quarter too high, and absorption near the edge was often only half the measured."}, "notes": ["If p, d or f levels of Te form a band edge, spin–orbit coupling mixes them, which can shrink the spread between polarisations.", "The onsets share the error of HSE06's gap. In our tests on 150 semiconductors to which it gave 1 to 4 eV, HSE06 missed the measured gap by 0.3 eV on average, and was up to about 1 eV too narrow in ionic ones.", "Coordinates of k are in the reciprocal axes of the conventional cell.", "The remaining notes are on the crystal's structure and ground state.", "Nearly all the compounds of Fr from which the hull is built are copies of like elements' compounds, so a missing competing phase is likelier than usual."], "structure": {"cell": {"a": 7.333, "c": 18.436}, "sites": [["Fr", "6c", 0, 0, 0.3767], ["Te", "3a", 0, 0, 0], ["Te", "9d", 0.5, 0, 0.5], ["O", "18h", 0.1294, 0.8706, 0.1853], ["O", "18h", 0.1353, 0.8647, 0.9344]], "relaxed_in": "r²SCAN", "starting_structure": "a guess, made by putting other elements into another crystal's structure, with its cell estimated from like compounds, by learned potentials and a fit to DFT's volumes"}, "values": {"refractive_index_at_long_wavelengths": 2.37, "electronic_permittivity": 5.62, "refractive_index_at_589_nm": 3.04, "refractive_index_at_589_nm_by_polarisation": {"across c": 3.11, "along c": 3.1}, "birefringence_at_long_wavelengths": 0.372, "birefringence_at_589_nm": 0.009, "abbe_number": null, "onset_of_direct_absorption_at_1_per_μm_eV": 1.5, "onset_above_band_gap_eV": 0.02, "onset_of_direct_absorption_at_10_per_μm_eV": 1.88, "direct_absorption_at_589_nm_per_μm": 14, "efficiency_of_an_ideal_solar_cell_0.5_μm_thick_by_direct_absorption_percent": 31.3}, "ground_state": {"method": "r²SCAN", "program": "dft", "energy_above_hull_meV_per_atom": 0, "magnetic_order": "none"}, "notes_on_the_results": {"notes": ["Every transition is moved up by 0.56 eV, which makes the least direct gap 1.50 eV, as in HSE06. The band gap in HSE06 is 1.47 eV, and without phonons nothing is absorbed between the two.", "The transition across r²SCAN's least direct gap, at the zone-boundary point k = (0, 0, 1.5), is allowed: its Kane energy 2|p|²/m is 3.42 eV, as a mean over polarisations (0.00 across c and 10 along c).", "Some polarisation reaches 1 per μm at 1.50 eV, and at 2.04 eV all of them do, a spread of 0.54 eV. By axis, it is first reached at 2.04 eV across c and 1.50 eV along c.", "Up to 8 eV, the mean ε₂, smoothed by 0.1 eV, has peaks of 5.1 at 2.2 eV, 7.0 at 2.7 eV and 2.3 at 5.8 eV.", "Light of 589 nm lies above the direct gap, so the index there is the real part of a complex one, which we haven't tested and which can change fast with the wavelength. The mean index doesn't rise from 656 nm to 486, where it is 2.70 and 2.54, so it has no Abbe number.", "Sunlight (AM1.5G) offers 30.0 mA/cm² above the band gap of 1.47 eV, of which a film 500 nm thick on a mirror, with no reflection at its front, absorbs 29.0. With only the radiative loss of a perfect absorber with that gap, a film's efficiency would be 31.3%.", "The remaining notes are on the crystal's structure and ground state.", "At its size, the gap in r²SCAN is typically 20 to 40% too narrow, by our tests, and can be under half the real one."]}, "run_times": {"this_property": ["HSE06 single point with band energies (18 atoms, 4×4×4 k-mesh, bands at 1 k-point): 17 s on 32 vCPUs (AMD EPYC).", "r²SCAN single point with independent-particle optics, 2 runs (18 atoms, 4×4×4 k-mesh): 38 s (1 k-point for the optics, 25 empty bands) and 26 min (59 empty bands, k·p interpolation between the k-points) on 4 vCPUs (Intel Xeon).", "Together these used 1.9 vCPU-hours."]}}